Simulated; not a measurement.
{"film": "amorphous CaMgSi₂O₆", "guest": "K", "charge": "0", "method": "Plane-wave PAW DFT in our DFT code, at Γ, in fixed periodic cells with one added atom of the guest. Many starts were proposed by a learned potential, and r²SCAN found every structure here, with a cutoff of 330 eV, coarse grids and a held total spin. Energies are single points at those structures, with a free spin and the program's search for lower electronic states, in r²SCAN, r²SCAN+rVV10 and PBEsol at 570 eV, and in HSE06 and DD-PBE0 at 510 eV. (The cutoffs are smooth, and the program's warnings quote their upper ends, 10% higher.) Another method may prefer another site, spin or path than r²SCAN's. DD-PBE0 is PBE0 with 1/ε∞ of exact exchange, here 0.38. A full shell with a wide gap was tested for a magnetic state only in r²SCAN. There is no spin–orbit coupling, and no thermal or zero-point term. A cell's highest filled and lowest empty Kohn–Sham levels are given where they lie at the guest, shifted for its images, which can put them outside the gap.", "cells": "The film is modelled by 6 periodic cells, with no surface, which were chosen from 8 for a low energy, a wide gap and few dangling bonds. First the learned potential PET-MAD-S 1.6 quenched them from the melt at a median rate of about 70 K/ps, with springs to keep hot anions from pairing. r²SCAN, in an earlier build of our DFT code, then aged each by keeping whichever of over 100 local disturbances lowered it, and r²SCAN+rVV10 relaxed it to zero stress. This record uses 2 of them.", "check_against_measurements": "This film and charge haven't been checked. In the method's main check, which it missed, singly charged ions' barriers in SiO₂ and As₂Se₃ were about a quarter too low. Six looser comparisons were from 56% too low to 31% too high, and four disputed or doubtful measurements were missed by factors of 2 to 9.", "known_errors": "Cells' barriers scatter by a median 21% of their mean. A missed chain leaves a barrier too high, and a missed site too low. Searched twice as hard from another seed, 11 barriers under 2.8 eV moved by a mean of 7% (37% at worst). Higher ones are usually too high: 11 moved by a mean of 12% (39% at worst), mostly downwards. The RPA, at r²SCAN's structures, differed from 113 full shells' barriers by a mean of 4%, and VASP's r²SCAN from 14 barriers by 1%. In cells four times as large, 9 barriers at charge +1 moved by a mean of 1.4%, and 3 other saddles weren't found again. Real films have rarer and deeper traps, and other defects, than a few small cells do.", "film_alone": {"atoms_in_a_cell": {"Ca": 11, "Mg": 11, "O": 66, "Si": 22}, "density_g_per_cm3": 2.88, "r²SCAN_permittivity_at_Γ_as_a_median_of_three_cells": {"static": 7.91, "optical": 2.63}, "gap_at_Γ_eV": {"r²SCAN": 4.8, "r²SCAN+rVV10": 4.7, "PBEsol": 4.13, "HSE06": 5.9, "DD-PBE0": 7.95}}, "definitions": "A cell's barrier is the highest top on the lowest chain of hops found that takes the guest from its lowest site to a site at least 10 Å away, and counts from the lowest site. The search, in r²SCAN, pulled the guest from the low sites in many directions, ran elastic bands between some of them, converged the saddles that mattered, and relaxed to both sides of each. The other methods were run only at the first site and r²SCAN's one or two highest tops, so they can miss their own highest. It's that atom's own barrier, with no field and no other defect. The charge is the whole cell's, and the barrier has no correction for its images. The film's strain energy is that of its atoms as they stand, with the guest taken away, over the untouched film. Its lasting change compares the last site with the first, each emptied and relaxed. Two of the film's atoms count as bonded up to 0.33 Å over their covalent radii's sum, unless both are Si, Ge, B or P and they share two or more N, O or C neighbours. A bond is listed as broken or made only if their distance also changes by over 0.5 Å, and a metal's contacts with metals, Si or Ge aren't listed.", "mean_barrier_eV": {"r²SCAN": 2.11, "r²SCAN+rVV10": 2.12, "PBEsol": 1.93, "HSE06": 2.06, "DD-PBE0": 2.04}, "methods_spread_percent_of_r²SCAN's": 9, "methods_agree_on_the_cells'_order": true, "rates": {"about": "log₁₀ of the rate a second of such a move, from each method's mean barrier, with an assumed prefactor of 10¹³ a second, no field, and the film and the charge unchanged. An error of 0.2 eV is 1.5 powers of ten at 400 °C.", "100 °C": {"r²SCAN": -15.5, "r²SCAN+rVV10": -15.6, "PBEsol": -13.1, "HSE06": -14.8, "DD-PBE0": -14.6, "r²SCAN's_slowest_and_fastest_cells": [-19.3, -11.7]}, "400 °C": {"r²SCAN": -2.8, "r²SCAN+rVV10": -2.9, "PBEsol": -1.4, "HSE06": -2.4, "DD-PBE0": -2.3, "r²SCAN's_slowest_and_fastest_cells": [-4.9, -0.7]}}, "by_cell": {"cell 1": {"search": "322 pulls and 22 bands met 71 sites and 31 converged saddles, in 11,843 force calls, of which the last 3,878 gained little or nothing.", "barrier_eV": {"r²SCAN": 1.83, "r²SCAN+rVV10": 1.83, "PBEsol": 1.71, "HSE06": 1.8, "DD-PBE0": 1.8}, "r²SCAN": {"lowest_site": {"film's_bonds_changed": {"broken": {"Ca–O": 4, "Mg–O": 1}, "made": {"Ca–O": 5, "Mg–O": 1}}, "neighbours_Å": "O 2.60, O 2.65, O 2.71, O 2.72, O 2.75, O 2.94, O 3.10, O 3.15", "guest's_Bader_charge_e": 0.84, "cell's_moment_μB": 1.0, "guest's_Hirshfeld_moment_μB": 0.01, "film's_strain_energy_eV": 0.96, "atoms_within_3.6_Å_of_the_guest_xyz": "O -0.12 0.68 -2.51; O -2.39 1.10 -0.29; O -0.02 0.68 2.63; O 0.62 -2.22 1.44; O 1.83 -1.80 -0.98; O 1.05 2.59 -0.90; O 3.09 0.10 0.24; O -1.51 -2.75 -0.27; Si 0.51 2.15 -2.34; Si 1.76 -2.75 0.40; Ca -2.13 1.49 2.02; Mg 0.58 -1.19 3.08; Si 3.21 -0.82 -1.09"}, "highest_top": {"distance_from_the_lowest_site_Å": 8.3, "film's_bonds_changed_since_then": {"broken": {"Ca–O": 5, "Mg–O": 4}, "made": {"Ca–O": 5, "Mg–O": 4}}, "neighbours_Å": "O 2.53, O 2.56, O 2.68, O 2.71, O 2.81, O 2.94, O 3.11, O 3.14", "guest's_Bader_charge_e": 0.86, "cell's_moment_μB": 1.0, "guest's_Hirshfeld_moment_μB": 0.01, "film's_strain_energy_eV": 2.71, "atoms_within_3.6_Å_of_the_guest_xyz": "O 0.48 0.70 -2.38; O -1.59 0.04 2.01; O 2.14 1.22 1.05; O -0.26 -2.66 -0.44; O -2.50 1.26 -0.14; O 1.37 -0.96 2.42; O 1.87 -1.54 -1.95; O -2.28 -0.60 -2.07; Si 1.94 0.57 2.54; Si -2.88 0.74 1.40; Si 1.26 -0.52 -3.03; Ca 1.07 -2.89 1.27; Si -2.99 0.85 -1.65"}, "hops": [{"top_eV": 1.6, "neighbours_at_the_top_Å": "O 2.36, O 2.52, O 2.66, O 2.69, O 2.82, Ca 2.87, O 3.04, O 3.21", "next_site_eV": 0.34, "neighbours_there_Å": "O 2.48, O 2.59, O 2.69, O 2.70, O 2.85, O 2.86, Si 2.89, O 2.90, O 3.08, Ca 3.35", "guest_moves_Å": 3.8, "film's_largest_move_Å": 3.3, "lesser_sites_passed": 6}, {"top_eV": 0.99, "neighbours_at_the_top_Å": "O 2.48, O 2.51, O 2.63, O 2.64, O 2.73, O 2.89, O 2.90", "next_site_eV": 0.65, "neighbours_there_Å": "O 2.53, O 2.54, O 2.61, O 2.62, O 2.77, O 2.78, Si 2.89, Mg 2.91, O 2.92, O 3.11", "guest_moves_Å": 0.2, "film's_largest_move_Å": 1.0, "lesser_sites_passed": 2}, {"top_eV": 1.81, "neighbours_at_the_top_Å": "O 2.32, O 2.43, O 2.49, Mg 2.78, O 3.12, O 3.12, O 3.16", "next_site_eV": 1.04, "neighbours_there_Å": "O 2.45, O 2.56, O 2.60, O 2.65, O 2.69, O 2.83, O 2.98, O 3.21", "guest_moves_Å": 3.0, "film's_largest_move_Å": 0.4}, {"top_eV": 1.25, "neighbours_at_the_top_Å": "O 2.48, O 2.59, O 2.60, O 2.68, O 2.72, O 2.76, O 2.80", "next_site_eV": 0.08, "neighbours_there_Å": "O 2.52, O 2.53, O 2.58, O 2.76, O 2.95, O 2.96, O 2.97, O 3.13", "guest_moves_Å": 2.2, "film's_largest_move_Å": 2.4, "lesser_sites_passed": 1}, {"top_eV": 1.83, "neighbours_at_the_top_Å": "O 2.53, O 2.56, O 2.68, O 2.71, O 2.81, O 2.94, O 3.11, O 3.14", "next_site_eV": 0.84, "neighbours_there_Å": "O 2.52, O 2.55, O 2.56, O 2.66, O 2.82, Ca 3.62", "guest_moves_Å": 1.0, "film's_largest_move_Å": 3.8, "lesser_sites_passed": 3}, {"top_eV": 1.04, "neighbours_at_the_top_Å": "O 2.44, O 2.49, O 2.50, O 2.69, O 2.78, O 3.14", "next_site_eV": 0.57, "neighbours_there_Å": "O 2.51, O 2.62, O 2.67, O 2.73, O 2.73, O 2.85, O 3.02", "guest_moves_Å": 2.8, "film's_largest_move_Å": 0.7}], "film's_bonds_changed_at_the_end": {"broken": {"Ca–O": 6, "Mg–O": 2}, "made": {"Ca–O": 8, "Mg–O": 3}}, "lasting_change_in_the_film_eV": 0.41}}, "cell 2": {"search": "6 paths that a learned potential proposed, 251 pulls (8 of them drawing together atoms of the film that had lost a bond) and 6 bands met 82 sites and 30 converged saddles, in 11,435 force calls, of which the last 3,830 gained little or nothing.", "barrier_eV": {"r²SCAN": 2.39, "r²SCAN+rVV10": 2.4, "PBEsol": 2.16, "HSE06": 2.32, "DD-PBE0": 2.29}, "r²SCAN": {"lowest_site": {"film's_bonds_changed": {"broken": {"Ca–O": 5, "Mg–O": 3, "Si–O": 1}, "made": {"Ca–O": 4, "Mg–O": 2, "Si–O": 1}}, "neighbours_Å": "O 2.58, O 2.61, O 2.67, O 2.73, O 2.79, O 2.80, O 2.84, Mg 2.89, O 2.93, Mg 3.05", "guest's_Bader_charge_e": 0.83, "cell's_moment_μB": 1.0, "guest's_Hirshfeld_moment_μB": 0.02, "film's_strain_energy_eV": 0.91, "atoms_within_3.6_Å_of_the_guest_xyz": "O -0.86 2.32 0.72; O -1.62 -2.03 0.26; O -1.90 -0.09 1.87; O -1.33 0.23 -2.38; O 0.61 2.25 -1.53; O 2.02 -0.37 -1.90; O 0.29 -1.48 2.41; Mg 0.55 0.59 -2.78; O 2.47 -1.30 0.86; Mg 1.99 -2.11 -0.94; Si 0.22 3.09 -0.19; Si -0.81 -0.45 3.06; Si -2.77 -1.29 1.13; O 0.66 -3.37 -0.24; Si 1.96 -1.59 2.35"}, "highest_top": {"distance_from_the_lowest_site_Å": 3.6, "film's_bonds_changed_since_then": {"broken": {"Ca–O": 7, "Mg–O": 1, "Si–O": 1}, "made": {"Ca–O": 6, "Mg–O": 3, "Si–O": 1}}, "neighbours_Å": "O 2.31, O 2.31, O 2.41, O 2.48, O 2.68, Ca 2.86", "guest's_Bader_charge_e": 0.78, "cell's_moment_μB": 1.0, "guest's_Hirshfeld_moment_μB": 0.03, "film's_strain_energy_eV": 2.14, "atoms_within_3.6_Å_of_the_guest_xyz": "O 1.47 -1.53 0.91; O -1.27 1.91 -0.22; O 2.01 1.29 0.34; O -0.39 -2.27 -0.92; O -2.33 -0.15 1.30; Si 0.68 -2.76 0.16; Ca -0.96 -0.54 -2.64; Si -2.32 1.42 0.93; Ca 0.91 3.10 -0.58; Mg 1.91 1.45 2.25"}, "hops": [{"top_eV": 0.51, "neighbours_at_the_top_Å": "O 2.44, O 2.55, O 2.64, O 2.67, O 2.82, O 2.94, O 2.94, O 3.11, Mg 3.11", "next_site_eV": 0.19, "neighbours_there_Å": "O 2.45, O 2.56, O 2.62, O 2.62, O 2.87, O 2.95, O 3.00, O 3.11, Mg 3.16", "guest_moves_Å": 0.8, "film's_largest_move_Å": 2.1}, {"top_eV": 2.39, "neighbours_at_the_top_Å": "O 2.31, O 2.31, O 2.41, O 2.48, O 2.68, Ca 2.86", "next_site_eV": 0.46, "neighbours_there_Å": "O 2.56, O 2.60, O 2.64, O 2.66, O 2.68, Mg 2.90, O 2.92, O 2.97, O 3.07, O 3.18, O 3.21", "guest_moves_Å": 5.0, "film's_largest_move_Å": 0.9}, {"top_eV": 2.14, "neighbours_at_the_top_Å": "O 2.35, O 2.42, O 2.50, O 2.60, O 2.67, O 2.69, Mg 2.91", "next_site_eV": 1.88, "neighbours_there_Å": "O 2.45, O 2.51, O 2.53, O 2.55, O 2.65, O 2.73, Mg 2.84, Ca 2.97, O 3.09", "guest_moves_Å": 4.0, "film's_largest_move_Å": 0.9}, {"top_eV": 2.05, "neighbours_at_the_top_Å": "O 2.48, O 2.52, O 2.53, O 2.53, O 2.57, O 2.76, Mg 2.85, Ca 2.90, O 2.96", "next_site_eV": 1.78, "neighbours_there_Å": "O 2.42, O 2.48, O 2.57, O 2.58, O 2.61, O 2.82, Mg 2.83, Mg 2.84, Ca 2.85, O 2.86", "guest_moves_Å": 0.4, "film's_largest_move_Å": 0.9}, {"top_eV": 2.08, "neighbours_at_the_top_Å": "O 2.37, O 2.40, O 2.60, O 2.68, O 2.93, O 2.95, O 3.02, Ca 3.05, O 3.05, Ca 3.21, O 3.29", "next_site_eV": 1.42, "neighbours_there_Å": "O 2.43, O 2.60, O 2.66, O 2.70, Ca 2.81, O 2.85, O 2.86, O 3.02, O 3.05, Ca 3.09", "guest_moves_Å": 2.3, "film's_largest_move_Å": 1.1}], "film's_bonds_changed_at_the_end": {"broken": {"Ca–O": 7, "Mg–O": 2, "Si–O": 1}, "made": {"Ca–O": 10, "Mg–O": 4, "Si–O": 1}}, "lasting_change_in_the_film_eV": -0.33}}}, "doubts": ["Some of these results are doubtful; see the notes after them."], "notes_on_the_results": {"doubts": ["At the lowest site in cell 1, in r²SCAN, r²SCAN+rVV10, PBEsol, HSE06 and DD-PBE0, an electron lies in the film, away from the guest.", "At the lowest site in cell 1, the program questions the state or energy in HSE06 and DD-PBE0 (gap_may_close).", "At the highest top in cell 1, in r²SCAN, r²SCAN+rVV10, PBEsol, HSE06 and DD-PBE0, an electron lies in the film, away from the guest.", "At the highest top in cell 1, the program questions the state or energy in HSE06 and DD-PBE0 (gap_may_close).", "In the single step over the highest top in cell 1, one of the film's atoms moves 3.4 Å, and the guest only 0.3 Å. That may be what frees the guest, or a lower chain may avoid it.", "At the lowest site in cell 2, in r²SCAN, r²SCAN+rVV10, PBEsol, HSE06 and DD-PBE0, an electron lies in the film, away from the guest.", "At the lowest site in cell 2, the program questions the state or energy in HSE06 and DD-PBE0 (gap_may_close).", "At the highest top in cell 2, in r²SCAN, r²SCAN+rVV10, PBEsol, HSE06 and DD-PBE0, an electron lies in the film, away from the guest.", "At the highest top in cell 2, the program questions the state or energy in HSE06 and DD-PBE0 (gap_may_close)."]}, "run_times": ["further relaxations at one charge, in r²SCAN at the searches' cutoff, in our DFT code, 2 runs (111 atoms): 1,353 to 1,366 s each on 16 vCPUs (Intel Xeon 6975P-C).", "a stretch of the search for hops, in r²SCAN at the searches' cutoff, in our DFT code, 4 runs (111 atoms): 553 to 1,368 s each on one H100.", "bands that could complete a lower chain, in r²SCAN at the searches' cutoff, in our DFT code (111 atoms): 26 s on one H100.", "single points in r²SCAN, with the search for lower states, in our DFT code, 8 runs (110 to 111 atoms): 71 to 734 s each on 8 vCPUs (AMD EPYC, AMD EPYC 9755, Intel Xeon, Intel Xeon 6975P-C, Intel Xeon Platinum 8488C).", "single points in r²SCAN, then r²SCAN+rVV10, then PBEsol, with the search for lower states, in our DFT code, 5 runs (111 atoms): 128 to 429 s each on 8 vCPUs (AMD EPYC, AMD EPYC 9755, Intel Xeon, Intel Xeon 6975P-C).", "single points in HSE06, then DD-PBE0, with the search for lower states, in our DFT code, 5 runs (111 atoms): 24 to 46 s each on one H100.", "relaxations of the film with the guest taken out, in r²SCAN at the searches' cutoff, in our DFT code, 2 runs (110 atoms): 364 to 567 s each on 4 vCPUs (Intel Xeon).", "searches for saddles and their ends with a learned potential, and not DFT, 2 runs (111 atoms): 433 to 453 s each on one shared H100.", "saddles from proposed paths, in r²SCAN at the searches' cutoff, in our DFT code (111 atoms): 171 s on one H100."]}